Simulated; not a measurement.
{"formula": "C13H13NO2", "space_group": "Cc", "property": "band gap", "method": {"name": "HSE06, without phonons or spin–orbit coupling, but for the values that name the coupling", "program": "dft", "known_error": "In our tests on crystals of molecules or rare-gas atoms, HSE06's gap was 2 to 4.6 eV narrower than our G₀W₀'s and 3.8 narrower than one measured band gap, though 0.3 above one edge of absorption."}, "notes": ["HSE06's band edges were sought on its k-mesh, at points where the ground state's bands lie at or near their edges, and where its own levels pointed to a narrower gap. So a place that symmetry doesn't fix is usually taken from those bands, and is only rough.", "Coordinates of k are in the reciprocal axes of the conventional cell."], "structure": {"cell": {"a": 7.069, "b": 16.252, "c": 8.561, "beta": 101.01}, "sites": [["C", "4a", 0, 0.0382, 0], ["C", "4a", 0.0105, 0.1872, 0.7966], ["C", "4a", 0.0345, 0.4048, 0.9088], ["C", "4a", 0.1502, 0.1199, 0.2715], ["C", "4a", 0.1884, 0.1605, 0.9134], ["C", "4a", 0.1964, 0.0769, 0.0035], ["C", "4a", 0.2146, 0.1378, 0.4319], ["C", "4a", 0.2288, 0.3639, 0.4383], ["C", "4a", 0.2782, 0.0901, 0.1779], ["C", "4a", 0.3067, 0.323, 0.3052], ["C", "4a", 0.4066, 0.1251, 0.5005], ["C", "4a", 0.451, 0.357, 0.6921], ["C", "4a", 0.4703, 0.0777, 0.248], ["H", "4a", 0.014, 0.016, 0.5768], ["H", "4a", 0.043, 0.2403, 0.7286], ["H", "4a", 0.0709, 0.4449, 0.6767], ["H", "4a", 0.1129, 0.162, 0.5004], ["H", "4a", 0.1238, 0.4112, 0.3887], ["H", "4a", 0.1851, 0.4127, 0.9627], ["H", "4a", 0.1543, 0.3175, 0.4961], ["H", "4a", 0.2208, 0.2115, 0.9983], ["H", "4a", 0.2069, 0.2781, 0.2413], ["H", "4a", 0.2873, 0.0339, 0.9531], ["H", "4a", 0.3064, 0.1624, 0.8478], ["H", "4a", 0.4566, 0.1395, 0.625], ["H", "4a", 0.4298, 0.4801, 0.3808], ["O", "4a", 0.3642, 0.2998, 0.7415], ["O", "4a", 0.3938, 0.3739, 0.1998], ["N", "4a", 0.3779, 0.4005, 0.5578]], "relaxed_in": "r²SCAN+rVV10", "starting_structure": "a measured one from the Crystallography Open Database"}, "values": {"band_gap_eV": 4.63, "gap_type": "indirect, but nearly direct", "valence_top_at": "near k = (0.4, 0, −0.22)", "conduction_bottom_at": "near k = (0.11, 1, 0.39)", "least_direct_gap_eV": 4.65, "least_direct_gap_at": "Γ", "band_gap_with_spin_orbit_eV": 4.63}, "ground_state": {"method": "r²SCAN+rVV10", "program": "dft", "energy_above_hull_meV_per_atom": 212, "band_gap_eV": 3.64, "magnetic_order": "none"}, "notes_on_the_results": {"notes": ["Spin–orbit coupling doesn't change the gap in r²SCAN on this structure, and so is taken not to change HSE06's."]}, "run_times": {"this_property": ["HSE06 single point with band energies (58 atoms, 12 k-points, bands at 6 k-points): 1.7 min on 16 vCPUs (Intel Xeon).", "r²SCAN single point, 2 runs (58 atoms): 15 s (24 k-points) and 23 s (96 k-points) on 16 vCPUs (Intel Xeon).", "r²SCAN single point with band energies, 2 runs (58 atoms, 24 k-points): 21 s (bands at 35 k-points) and 37 s (bands at 65 k-points) on 16 vCPUs (Intel Xeon).", "r²SCAN+SOC single point with band energies (58 atoms, 24 k-points, with a search for the band edges over many further k-points): 96 s on 16 vCPUs (Intel Xeon).", "Together these used 78 vCPU-minutes.", "Of these, the runs added for a study of the band edges with spin–orbit coupling (methods run: r²SCAN, r²SCAN+SOC) used 51 vCPU-minutes.", "A calculation may also rest on runs that weren't added for it."]}}